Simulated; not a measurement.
{"formula": "K2UTe3O12", "space_group": "R-3m", "property": "orbital make-up of the electronic states", "method": {"name": "r²SCAN, with Löwdin's projections of the states", "program": "our DFT code", "known_error": "In our tests on 61 crystals, our DFT code and VASP agreed within 0.05 eV on a centre and 1 point on a share nine times in ten, but another choice of orbitals often changes a share by 10 to 60% of itself, and typically moves a centre by 0.1 eV, or by 0.3 for an early metal's d and 0.7 for a metal's p."}, "notes": ["Our DFT code projects the states on free atoms' orbitals, made orthogonal by Löwdin's method, and our own script averages over energy, so counts and shares are approximate.", "A shell's centre is the mean energy of the middle 80% of its filled states, over all its element's atoms, and its marks are the means around their 10% and 90% points. Its count includes its share of the bonds, so a formally empty shell has one too.", "What a shell has below the lowest energy that is counted, as in the 2s bands of N, O and F, is left out, so its count can be short.", "Energies are from the Fermi level, and states are counted down to −12 eV, or −17 for K 3p and Te 5s. A shell may have gaps between its marks, so its centre is a mean and needn't be a level. Weight in a distant band can pull a mark far out, and the centre too.", "In reality the 5f states of U are much changed by spin–orbit coupling and by correlation, which are left out, so their figures are only a rough guide.", "Densities of states are of both spins, and are converged to about 5%, except beside narrow peaks and in dips. Those at the Fermi level are averaged over about 0.1 eV, so beside a steep edge they take in its tail.", "The empty d shell of K isn't projected on, though those of Ca, Sr and Ba are. So the other atoms' figures take in part of that weight, and can read up to about a fifth higher than they would beside one of those three.", "The rest of the states lies in shells that aren't named, such as most elements' outer s, or in no orbital, as between the atoms. Most metals' empty p shells aren't projected on, so their neighbours' counts and shares take in part of that weight.", "The d shell of U is wide enough to take in part of the neighbours' states, so its weight in the filled states and at the Fermi level can be too high.", "These states are calculated without spin–orbit coupling, which would split Te 5p.", "The remaining notes are on the crystal's structure and ground state.", "A partly filled 5f shell has several states in r²SCAN, and a calculation can end in one that is up to 0.1 eV per atom above the lowest, with another gap and another ranking of the magnetic orders.", "The ground state's moments on uranium are the spins alone, without the orbital moments that spin–orbit coupling brings. The real moments on uranium, and their order, may be quite different, or they may vanish.", "r²SCAN can give a metal moments that are too large, or that the real one lacks, and can choose the wrong order."], "caution": "The crystal's structure or ground state is in some doubt; see the notes after the results.", "structure": {"cell": {"a": 7.329, "c": 18.93}, "sites": [["K", "6c", 0, 0, 0.3939], ["U", "3a", 0, 0, 0], ["Te", "9d", 0.5, 0, 0.5], ["O", "18h", 0.1315, 0.8685, 0.184], ["O", "18h", 0.1366, 0.8634, 0.9333]], "relaxed_in": "r²SCAN", "starting_structure": "a calculated one from the Alexandria database"}, "values": {"filled_shells": {"K 3p": {"electrons_per_atom": 6.0, "centre_eV": -14.58, "lower_mark_eV": -14.6, "upper_mark_eV": -14.5}, "U 6d": {"electrons_per_atom": 1.5, "centre_eV": -5.46, "lower_mark_eV": -7.9, "upper_mark_eV": -3.7}, "U 5f": {"electrons_per_atom": 2.6, "centre_eV": -2.42, "lower_mark_eV": -5.5, "upper_mark_eV": -0.5}, "Te 5s": {"electrons_per_atom": 0.8, "centre_eV": -11.2, "lower_mark_eV": -13.4, "upper_mark_eV": -2.2}, "Te 5p": {"electrons_per_atom": 1.2, "centre_eV": -7.88, "lower_mark_eV": -9.8, "upper_mark_eV": -5.6}, "O 2p": {"electrons_per_atom": 4.8, "centre_eV": -4.67, "lower_mark_eV": -7.8, "upper_mark_eV": -3.1}}, "states_at_the_fermi_level_per_eV_per_atom": 0.091, "mean_states_per_eV_per_atom_in_ranges_from_the_fermi_level": {"−1.5 to 0 eV": 0.074, "−0.3 to 0 eV": 0.084, "0 to 0.3 eV": 0.092, "0 to 1.5 eV": 0.17}, "shares_at_the_fermi_level_percent": {"O 2p": 34, "Te 5s": 28, "U 5f": 20, "Te 5p": 3, "U 6d": 2, "the rest": 13}, "states_at_the_fermi_level_per_eV_per_atom_of_its_element": {"U 6d": 0.04, "U 5f": 0.34, "Te 5s": 0.15, "Te 5p": 0.016, "O 2p": 0.046}}, "ground_state": {"method": "r²SCAN", "program": "our DFT code", "energy_above_hull_meV_per_atom": 42, "magnetic_order": "antiferromagnetic", "kind_of_order_is_decided_in_this_method": false}, "notes_on_the_results": {"notes": ["Within 1.5 eV of the Fermi level the density of states, per eV and atom and averaged over about 0.1 eV, is highest (0.56) at the upper end of that range. Unaveraged, it is under 0.002, as in a gap or a very light band, from about −2.53 to −0.78 eV.", "The remaining notes are on the crystal's structure and ground state.", "The magnetic order is undecided, since the lowest states are too close to rank with confidence.", "The ground state's Fermi level lies about 0.8 eV above a gap of about 1.8 eV, with 4 electrons between them for every 36 atoms. r²SCAN puts the filled 5f levels of uranium too high and the empty ones too low, which can close a gap. Such salts are usually insulators, so the real crystal may well have a gap."]}, "run_times": {"this_property": ["Our DFT code, r²SCAN single point with density of states (36 atoms, 108 k-points, 726-point k-mesh for the density of states, spin-polarised): 4.3 min on 16 vCPUs (Intel Xeon)."]}}